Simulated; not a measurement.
{"formula": "Ce2N2Te", "space_group": "I4/mmm", "property": "refractive index and optical absorption", "method": {"name": "r²SCAN by independent particles, moved to HSE06's gap, without excitons, local fields, phonons or spin–orbit coupling", "program": "dft", "known_error": "In our tests on 54 crystals with direct gaps over 1.2 eV, it missed the refractive index measured below the gap by 3% on average, while Abbe numbers were about a quarter too high, and absorption near the edge was often only half the measured."}, "notes": ["If p, d or f levels of Te form a band edge, spin–orbit coupling mixes them, which can brighten a weak or forbidden transition, though not one that parity forbids, and can shrink the spread between polarisations. r²SCAN misplaces the f levels of Ce, so the transitions from or to them are unreliable.", "The onsets share the error of HSE06's gap. In our three tests on gaps that end in an empty f level, HSE06 without spin–orbit coupling lay 0 to 1.1 eV above the measured optical gap.", "The remaining notes are on the crystal's structure and ground state.", "With spin–orbit coupling a gap in r²SCAN is usually too narrow, so it needn't be nearer the real one than the gap without."], "caution": "Some of these results are doubtful; see the notes after them.", "structure": {"cell": {"a": 3.998, "c": 12.795}, "sites": [["Ce", "4e", 0, 0, 0.3361], ["N", "4d", 0, 0.5, 0.25], ["Te", "2a", 0, 0, 0]], "relaxed_in": "r²SCAN", "starting_structure": "a calculated one, made by putting other elements into a structure from the Materials Project or the Crystallography Open Database and relaxing it with the learned potential PET-OMat"}, "values": {"refractive_index_at_long_wavelengths": 3.46, "electronic_permittivity": 11.9, "refractive_index_at_589_nm": 4.01, "refractive_index_at_589_nm_by_polarisation": {"across c": 3.96, "along c": 4.11}, "birefringence_at_long_wavelengths": 0.283, "birefringence_at_589_nm": 0.145, "abbe_number": null, "onset_of_direct_absorption_at_1_per_μm_eV": 1.53, "onset_above_band_gap_eV": 0.09, "onset_of_direct_absorption_at_10_per_μm_eV": 1.72, "direct_absorption_at_589_nm_per_μm": 25, "efficiency_of_an_ideal_solar_cell_0.5_μm_thick_by_direct_absorption_percent": 29.8}, "ground_state": {"method": "r²SCAN", "program": "dft", "energy_above_hull_meV_per_atom": 0, "magnetic_order": "none"}, "notes_on_the_results": {"notes": ["Every transition is moved up by 0.67 eV, which makes the least direct gap 1.47 eV, as in HSE06. The band gap in HSE06 is 1.44 eV, and without phonons nothing is absorbed between the two.", "The transition across r²SCAN's least direct gap, at Γ, is weak: its Kane energy 2|p|²/m is 0.04 eV, as a mean over polarisations (0.06 across c and 0.00 along c). That is summed over the 2 transitions within about 0.03 eV of the lowest. The first transition at that point whose mean Kane energy is 1 eV or more lies 2.34 eV higher.", "Some polarisation reaches 1 per μm at 1.52 eV, and at 1.76 eV all of them do, a spread of 0.24 eV. By axis, it is first reached at 1.52 eV across c and 1.76 eV along c.", "Up to 8 eV, the mean ε₂, smoothed by 0.1 eV, has peaks of 19 at 2.6 eV and 8.4 at 6.8 eV.", "Light of 589 nm lies above the direct gap, so the index there is the real part of a complex one, which we haven't tested and which can change fast with the wavelength. The mean index doesn't rise from 656 nm to 486, where it is 4.53 and 4.28, so it has no Abbe number.", "Sunlight (AM1.5G) offers 31.4 mA/cm² above the band gap of 1.44 eV, of which a film 500 nm thick on a mirror, with no reflection at its front, absorbs 28.4. With only the radiative loss of a perfect absorber with that gap, a film's efficiency would be 29.8%.", "Spin–orbit coupling, which is left out, narrows the least direct gap by 0.30 eV, and may move the onsets by as much. A solar cell's efficiency could be far from this one.", "The remaining notes are on the crystal's structure and ground state.", "Without spin–orbit coupling, a narrow gap in r²SCAN of a compound of Sb, Te, Hg or Tl can be too wide as well as too narrow."]}, "run_times": {"this_property": ["HSE06 single point with band energies (5 atoms, 147 k-points, bands at 6 k-points): 54 s on 16 vCPUs (AMD EPYC).", "r²SCAN single point with independent-particle optics (5 atoms, 400 k-points, 200-point k-mesh for the optics, 70 bands, k·p interpolation between the k-points): 37 s on 4 vCPUs (Intel Xeon).", "r²SCAN single point with independent-particle optics (5 atoms, 400 k-points, 1 k-point for the optics, 32 empty bands): 12 s on 4 vCPUs (Intel Xeon).", "Together these used 18 vCPU-minutes."]}}